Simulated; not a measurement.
{"formula": "Sc2MgTi", "space_group": "P4/mmm", "property": "Bader charges", "method": {"name": "r²SCAN, with Bader's analysis of the density", "program": "our DFT code", "known_error": "In our tests on over 100 crystals, our DFT code's and VASP's mean charges of an element differed by 0.01 e in the median, and by about 0.3 e at most, in perchlorates, where our DFT code's match a calculation with all the electrons."}, "notes": ["A Bader charge is not an oxidation state: in a salt it's usually smaller, and in an alloy it also counts how the atoms share the space.", "Our own script averages the atoms' charges, and gives any maximum of the density on a bond between two like atoms of a non-metal or metalloid to those atoms.", "Electrons between the atoms, as in an electride, count as an atom's unless the density has a maximum there."], "caution": "The crystal's structure or ground state is in some doubt; see the notes after the results.", "structure": {"cell": {"a": 3.258, "c": 8.449}, "sites": [["Sc", "2g", 0, 0, 0.2688], ["Mg", "1c", 0.5, 0.5, 0], ["Ti", "1d", 0.5, 0.5, 0.5]], "relaxed_in": "r²SCAN", "starting_structure": "a calculated one from the Alexandria database"}, "values": {"mean_charges_e": {"Sc": 0.97, "Mg": -0.28, "Ti": -1.65}, "mean_basin_volumes_Å3": {"Sc": 16.4, "Mg": 24.4, "Ti": 32.4}}, "ground_state": {"method": "r²SCAN", "program": "our DFT code", "energy_above_hull_meV_per_atom": 15, "magnetic_order": "antiferromagnetic"}, "notes_on_the_results": {"notes": ["The remaining notes are on the crystal's structure and ground state.", "Only some starts reach its moments, and DFT often gives such a metal moments that the real one lacks, so this one's may not be real."]}, "run_times": {"this_property": ["Our DFT code, r²SCAN single point with Bader charges (8 atoms, 486 k-points, spin-polarised): 43 s on 4 vCPUs (AMD EPYC)."]}}